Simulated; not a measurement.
{"material": "ZrNi on InGaAs₂(001)", "family": "metallic compounds on III–V and II–VI semiconductors", "design": {"semiconductor": "InGaAs2", "face": "(001)", "contact": "ZrNi"}, "name": "ZrNi on InGaAs₂(001)", "semiconductor": "InGaAs2", "semiconductor_face": "(001)", "contact": "ZrNi", "contact_structure": "relaxed from COD 2310219", "contact_space_group": "Cmcm", "spin": "none, so any magnetic order is left out", "terminating_element": null, "segregated_element": null, "method": "Periodic cells of alternating semiconductor and contact, each with two interfaces and its own orientation of the contact, which takes the strain. The learned potential PET-MAD chose each cell's endings and arrangement. Our DFT code then relaxed all but the semiconductor's middle in r²SCAN (PAW, 480 eV). A barrier joins r²SCAN's Fermi level to the bulk's HSE06 band edges through the electrostatic potential in that middle, with spin–orbit coupling in the valence edge. It and the interface energy are means of the cell's two interfaces. The interface energy is against the bulk semiconductor and the strained contact, whose strain energy is the learned potential's, at the chemical potentials given, which are in the middle of any range that is left free, and against the pure element for any added atoms. That with no reservoir has each cell at the potentials that favour it least, of those that the two crystals allow with the difference between the two mixed elements held as given. A relaxation has settled once its forces are under 0.12 eV/Å and the next step promises under 0.03 eV, or once they are under 0.35 eV/Å and two steps have gained under 0.03 eV.", "check_against_measurements": {"summary": "This method failed its comparison with measurements on such contacts. Against 47 published barriers of cleanly laid contacts on III–V crystals, nearly all pure metals and two on an antimony-covered face, it was 0.30 eV off (root mean square), and 0.19 eV too low on average. The difference between two contacts on one crystal was 0.22 eV off, which is worse than the 0.17 eV of predicting none, though the difference between two semiconductors under one metal did beat that. These compounds, the ordered alloys and interface energies are unchecked. So these values are this method's, and aren't known to be a real contact's.", "properties": {}}, "notes": ["arsenic's chemical potential is against its layers as r²SCAN relaxed them, which lie much further apart than in grey arsenic", "every interface is clean and at 0 K; the search lets the outer 3 to 4 Å of each crystal mix, which for a reactive metal can take up most or all of the contact, as that may be only 11 Å thick", "the search is short and can miss the lowest arrangement, and the barriers have no image lowering or band bending", "the k-mesh is shifted to leave out the zone's centre, so states at a band's very edge aren't sampled; a negative barrier means that the Fermi level lies in the band, and its size is rough", "VASP supplied the band edges' small steps from the k-mesh to the true extrema, and the spin–orbit shift", "the two mixed elements' chemical potentials differ as the energies of formation of InAs and GaAs do, or as nearly as the contact allows", "InGaAs₂ is an ordered crystal, which stands for the alloy with equal parts"], "caution": "Some of these results are doubtful; see the notes after them.", "electron_barrier_eV": -0.16, "hole_barrier_eV": 0.68, "hse06_band_gap_eV": 0.52, "interface_energy_J_per_m2": -0.59, "interface_energy_with_no_reservoir_J_per_m2": 0.24, "values_are": "means over the cells", "cells_without_a_result": 0, "barrier_standard_error_eV": 0.12, "barrier_standard_error_is": "from the difference between a cell's two interfaces", "chemical_potentials_against_the_elements_eV": {"In": -0.36, "Ga": -0.49, "As": -0.36, "Zr": -0.46, "Ni": -0.46}, "cells": [{"contact_face": "(010)", "contact_strains_percent": [2.9, -4.7], "area_angstrom2": 103.5, "formula": "As55Ga24In24Ni32Zr50", "electron_barrier_eV": -0.27, "hole_barrier_eV": 0.79, "interface_energy_J_per_m2": -0.73, "rough_electron_barriers_at_the_semiconductors_upper_and_lower_faces_from_the_field_in_its_middle_eV": [-0.45, -0.09], "k_mesh": [4, 2, 1], "largest_force_eV_per_angstrom": 0.097, "relaxation_settled": true, "thickest_mixed_layer_angstrom": 4.2, "contact_atoms": 82, "contact_atoms_over_3.6_angstrom_from_the_semiconductors": 43, "structure_from_the_learned_potential": {"lattice_angstrom": [[8.308, 0.0, 0.0], [0.0, 12.462, 0.0], [-2.195, 4.137, 38.66]], "species": ["Ni", "Ni", "Ni", "Ni", "Ni", "Ni", "Ni", "Ni", "Zr", "Zr", "Zr", "Zr", "Zr", "Zr", "Zr", "Zr", "As", "As", "Zr", "Zr", "Zr", "Zr", "Zr", "Zr", "As", "As", "As", "As", "Zr", "Zr", "As", "Zr", "In", "In", "In", "In", "In", "In", "As", "As", "As", "As", "As", "As", "Ga", "Ga", "Ga", "Ga", "Ga", "Ga", "As", "As", "As", "As", "As", "As", "In", "In", "In", "In", "In", "In", "As", "As", "As", "As", "As", "As", "Ga", "Ga", "Ga", "Ga", "Ga", "Ga", "As", "As", "As", "As", "As", "As", "In", "In", "In", "In", "In", "In", "As", "As", "As", "As", "As", "As", "Ga", "Ga", "Ga", "Ga", "Ga", "Ga", "As", "As", "As", "As", "As", "As", "In", "In", "In", "In", "In", "In", "As", "As", "As", "As", "As", "As", "Zr", "Ga", "Ga", "Ga", "Ga", "Ga", "Ga", "Zr", "Zr", "As", "As", "As", "As", "Zr", "Zr", "Zr", "Zr", "Zr", "Zr", "As", "As", "Zr", "Zr", "Zr", "Zr", "Zr", "Zr", "Zr", "Zr", "Ni", "Ni", "Ni", "Ni", "Ni", "Ni", "Ni", "Ni", "Ni", "Ni", "Ni", "Ni", "Ni", "Ni", "Ni", "Ni", "Zr", "Zr", "Zr", "Zr", "Zr", "Zr", "Zr", "Zr", "Zr", "Zr", "Zr", "Zr", "Zr", "Zr", "Zr", "Zr", "Ni", "Ni", "Ni", "Ni", "Ni", "Ni", "Ni", "Ni"], "cartesian_positions_angstrom": [[6.343, 5.987, -16.346], [2.185, 5.919, -16.292], [6.34, 2.856, -16.072], [2.185, 2.884, -16.07], [6.337, 8.956, -15.994], [2.186, 9.051, -15.972], [6.337, 12.206, -15.895], [2.183, 12.135, -15.877], [0.122, 1.305, -15.42], [4.282, 4.424, -15.527], [0.058, 10.556, -15.383], [4.308, 10.561, -15.373], [0.096, 4.418, -15.518], [4.251, 1.313, -15.363], [4.237, 7.469, -15.401], [0.138, 7.466, -15.393], [6.369, 5.909, -14.026], [2.184, 5.912, -13.929], [6.324, 3.06, -13.281], [2.182, 12.094, -13.172], [2.187, 3.177, -13.273], [6.324, 12.122, -12.971], [6.313, 8.643, -12.983], [2.168, 8.614, -12.95], [0.145, 1.421, -12.681], [0.108, 10.313, -12.656], [4.228, 10.321, -12.648], [4.18, 1.504, -12.582], [4.356, 5.97, -12.217], [0.026, 5.779, -12.156], [6.426, 4.336, -10.928], [4.039, 3.482, -10.541], [0.969, 3.153, -10.591], [2.085, 7.128, -10.312], [6.336, 7.387, -10.272], [6.295, 10.456, -10.226], [2.114, 10.053, -10.214], [6.159, 1.113, -10.146], [4.208, 6.2, -9.008], [0.006, 6.356, -8.793], [3.912, 1.834, -8.602], [4.187, 10.378, -8.63], [0.073, 10.449, -8.613], [8.11, 2.053, -8.568], [0.148, 0.002, -7.255], [8.196, 4.205, -7.32], [8.359, 8.37, -7.288], [4.22, 12.328, -7.152], [4.115, 4.089, -7.395], [4.171, 8.299, -7.3], [6.338, 0.002, -5.907], [6.15, 4.187, -5.958], [6.259, 8.288, -5.947], [2.146, 12.458, -5.859], [2.033, 4.173, -6.002], [2.112, 8.292, -5.925], [6.231, 10.385, -4.323], [6.231, 2.077, -4.323], [6.231, 6.231, -4.323], [2.077, 10.385, -4.323], [2.077, 2.077, -4.323], [2.077, 6.231, -4.323], [0.0, 10.385, -2.726], [8.308, 2.077, -2.726], [8.308, 6.231, -2.726], [4.154, 10.385, -2.726], [4.154, 2.077, -2.726], [4.154, 6.231, -2.726], [0.0, 0.0, -1.363], [8.308, 4.154, -1.363], [8.308, 8.308, -1.363], [4.154, 12.462, -1.363], [4.154, 4.154, -1.363], [4.154, 8.308, -1.363], [6.231, 0.0, 0.0], [6.231, 4.154, 0.0], [6.231, 8.308, 0.0], [2.077, 12.462, 0.0], [2.077, 4.154, 0.0], [2.077, 8.308, 0.0], [6.231, 10.385, 1.597], [6.231, 2.077, 1.597], [6.231, 6.231, 1.597], [2.077, 10.385, 1.597], [2.077, 2.077, 1.597], [2.077, 6.231, 1.597], [0.0, 10.385, 3.195], [8.308, 2.077, 3.195], [8.308, 6.231, 3.195], [4.154, 10.385, 3.195], [4.154, 2.077, 3.195], [4.154, 6.231, 3.195], [0.0, 0.0, 4.557], [8.308, 4.154, 4.557], [8.308, 8.308, 4.557], [4.154, 12.462, 4.557], [4.154, 4.154, 4.557], [4.154, 8.308, 4.557], [6.231, -0.106, 5.877], [6.232, 4.015, 5.946], [6.231, 8.35, 5.901], [2.077, 12.515, 5.986], [2.077, 4.153, 5.976], [2.078, 8.325, 5.956], [6.23, 6.217, 7.325], [6.23, 1.848, 7.515], [2.077, 6.245, 7.554], [6.23, 10.377, 7.568], [2.075, 10.415, 7.545], [2.071, 2.122, 7.647], [4.159, 10.424, 9.155], [8.301, 10.423, 9.159], [8.205, 6.301, 9.126], [4.253, 6.298, 9.13], [4.236, 2.117, 9.26], [8.218, 2.122, 9.265], [6.221, 4.091, 9.722], [4.861, 8.405, 10.425], [7.579, 8.401, 10.42], [4.58, 12.325, 10.684], [7.884, 12.32, 10.692], [0.238, 4.796, 11.079], [3.892, 4.792, 11.082], [8.219, 2.296, 12.042], [4.232, 2.296, 12.043], [4.135, 10.315, 12.619], [8.306, 10.317, 12.621], [0.017, 6.8, 12.624], [4.119, 6.799, 12.626], [6.22, 4.979, 12.941], [2.066, 12.029, 12.942], [6.218, 12.045, 13.012], [6.222, 8.543, 13.012], [2.066, 5.045, 13.151], [2.067, 8.587, 13.219], [2.07, 2.277, 13.753], [6.226, 2.29, 13.862], [0.035, 0.777, 15.342], [4.196, 3.819, 15.378], [4.098, 0.777, 15.343], [8.25, 3.82, 15.377], [4.214, 10.136, 15.353], [8.232, 10.134, 15.353], [8.294, 6.908, 15.366], [4.155, 6.91, 15.367], [2.069, 8.549, 15.848], [2.066, 11.633, 15.875], [6.223, 8.483, 15.881], [6.223, 11.768, 15.951], [6.223, 5.371, 15.981], [2.07, 5.331, 15.982], [2.069, 2.384, 16.163], [6.221, 2.253, 16.227], [4.142, 8.529, 17.524], [8.303, 8.52, 17.522], [4.136, 11.663, 17.546], [8.306, 11.665, 17.552], [4.136, 2.292, 17.66], [8.306, 2.301, 17.654], [4.147, 5.398, 17.617], [8.297, 5.398, 17.619], [6.229, 10.086, 18.109], [2.062, 10.085, 18.087], [6.229, 0.722, 18.252], [2.062, 0.731, 18.182], [6.221, 3.862, 18.268], [2.07, 3.871, 18.268], [6.223, 6.962, 18.146], [2.069, 6.964, 18.129], [4.145, 8.511, 20.302], [8.303, 8.507, 20.307], [4.135, 11.68, 20.331], [8.311, 11.673, 20.378], [4.132, 2.3, 20.502], [8.311, 2.3, 20.501], [4.143, 5.396, 20.462], [8.303, 5.394, 20.469], [6.23, 10.118, 20.899], [2.063, 10.106, 20.9], [6.223, 0.737, 21.045], [2.067, 0.739, 21.037], [6.224, 3.834, 21.084], [2.064, 3.856, 21.104], [6.222, 6.953, 20.956], [2.069, 6.943, 20.965]]}, "structure_relaxed_in_r2scan": {"lattice_angstrom": [[8.308, 0.0, 0.0], [0.0, 12.462, 0.0], [-2.195, 4.12, 38.693]], "species": ["Ni", "Ni", "Ni", "Ni", "Ni", "Ni", "Ni", "Ni", "Zr", "Zr", "Zr", "Zr", "Zr", "Zr", "Zr", "Zr", "As", "As", "Zr", "Zr", "Zr", "Zr", "Zr", "Zr", "As", "As", "As", "As", "Zr", "Zr", "As", "Zr", "In", "In", "In", "In", "In", "In", "As", "As", "As", "As", "As", "As", "Ga", "Ga", "Ga", "Ga", "Ga", "Ga", "As", "As", "As", "As", "As", "As", "In", "In", "In", "In", "In", "In", "As", "As", "As", "As", "As", "As", "Ga", "Ga", "Ga", "Ga", "Ga", "Ga", "As", "As", "As", "As", "As", "As", "In", "In", "In", "In", "In", "In", "As", "As", "As", "As", "As", "As", "Ga", "Ga", "Ga", "Ga", "Ga", "Ga", "As", "As", "As", "As", "As", "As", "In", "In", "In", "In", "In", "In", "As", "As", "As", "As", "As", "As", "Zr", "Ga", "Ga", "Ga", "Ga", "Ga", "Ga", "Zr", "Zr", "As", "As", "As", "As", "Zr", "Zr", "Zr", "Zr", "Zr", "Zr", "As", "As", "Zr", "Zr", "Zr", "Zr", "Zr", "Zr", "Zr", "Zr", "Ni", "Ni", "Ni", "Ni", "Ni", "Ni", "Ni", "Ni", "Ni", "Ni", "Ni", "Ni", "Ni", "Ni", "Ni", "Ni", "Zr", "Zr", "Zr", "Zr", "Zr", "Zr", "Zr", "Zr", "Zr", "Zr", "Zr", "Zr", "Zr", "Zr", "Zr", "Zr", "Ni", "Ni", "Ni", "Ni", "Ni", "Ni", "Ni", "Ni"], "cartesian_positions_angstrom": [[6.342, 6.03, -16.376], [2.186, 5.863, -16.326], [6.339, 2.811, -16.068], [2.187, 2.912, -16.102], [6.337, 8.926, -16.039], [2.19, 9.126, -16.011], [6.345, 12.243, -15.975], [2.184, 12.121, -15.916], [0.148, 1.281, -15.438], [4.305, 4.416, -15.544], [0.014, 10.587, -15.425], [4.356, 10.601, -15.439], [0.079, 4.407, -15.553], [4.244, 1.296, -15.381], [4.196, 7.497, -15.447], [0.184, 7.481, -15.453], [6.376, 5.899, -14.076], [2.186, 5.94, -13.964], [6.363, 3.085, -13.241], [2.237, 12.073, -13.167], [2.149, 3.198, -13.241], [6.252, 12.102, -12.995], [6.37, 8.602, -12.966], [2.097, 8.61, -12.897], [0.122, 1.366, -12.706], [0.092, 10.328, -12.734], [4.236, 10.224, -12.755], [4.2, 1.522, -12.624], [4.393, 5.998, -12.258], [0.008, 5.74, -12.21], [6.415, 4.351, -10.901], [3.978, 3.522, -10.646], [0.96, 3.05, -10.57], [2.117, 6.956, -10.328], [6.374, 7.361, -10.252], [6.305, 10.421, -10.258], [2.128, 9.988, -10.208], [6.101, 1.056, -10.163], [4.245, 6.253, -8.897], [0.036, 6.352, -8.736], [3.853, 1.873, -8.663], [4.201, 10.384, -8.616], [0.073, 10.441, -8.601], [8.028, 2.048, -8.552], [0.122, 0.001, -7.254], [8.19, 4.207, -7.319], [8.366, 8.37, -7.264], [4.191, 12.372, -7.186], [4.131, 4.082, -7.405], [4.18, 8.297, -7.302], [6.308, 0.004, -5.905], [6.145, 4.177, -5.934], [6.26, 8.297, -5.921], [2.128, 12.461, -5.853], [2.035, 4.166, -5.994], [2.122, 8.299, -5.903], [6.231, 10.385, -4.323], [6.231, 2.077, -4.323], [6.231, 6.231, -4.323], [2.077, 10.385, -4.323], [2.077, 2.077, -4.323], [2.077, 6.231, -4.323], [0.0, 10.385, -2.726], [8.308, 2.077, -2.726], [8.308, 6.231, -2.726], [4.154, 10.385, -2.726], [4.154, 2.077, -2.726], [4.154, 6.231, -2.726], [0.0, 0.0, -1.363], [8.308, 4.154, -1.363], [8.308, 8.308, -1.363], [4.154, 12.462, -1.363], [4.154, 4.154, -1.363], [4.154, 8.308, -1.363], [6.231, 0.0, 0.0], [6.231, 4.154, 0.0], [6.231, 8.308, 0.0], [2.077, 12.462, 0.0], [2.077, 4.154, 0.0], [2.077, 8.308, 0.0], [6.231, 10.385, 1.597], [6.231, 2.077, 1.597], [6.231, 6.231, 1.597], [2.077, 10.385, 1.597], [2.077, 2.077, 1.597], [2.077, 6.231, 1.597], [0.0, 10.385, 3.195], [8.308, 2.077, 3.195], [8.308, 6.231, 3.195], [4.154, 10.385, 3.195], [4.154, 2.077, 3.195], [4.154, 6.231, 3.195], [0.0, 0.0, 4.557], [8.308, 4.154, 4.557], [8.308, 8.308, 4.557], [4.154, 12.462, 4.557], [4.154, 4.154, 4.557], [4.154, 8.308, 4.557], [6.231, -0.09, 5.867], [6.231, 4.036, 5.947], [6.231, 8.367, 5.894], [2.077, 12.529, 5.976], [2.076, 4.155, 5.944], [2.077, 8.341, 5.922], [6.229, 6.244, 7.344], [6.229, 1.853, 7.529], [2.074, 6.259, 7.516], [6.232, 10.399, 7.576], [2.076, 10.415, 7.543], [2.075, 2.144, 7.663], [4.154, 10.433, 9.148], [8.307, 10.432, 9.15], [8.247, 6.318, 9.102], [4.21, 6.318, 9.102], [4.224, 2.203, 9.246], [8.234, 2.204, 9.247], [6.228, 4.118, 9.66], [4.849, 8.396, 10.45], [7.605, 8.395, 10.451], [4.294, 12.281, 10.802], [8.147, 12.28, 10.803], [0.257, 4.797, 11.067], [3.886, 4.796, 11.065], [8.202, 2.256, 12.044], [4.25, 2.257, 12.044], [4.13, 10.288, 12.622], [8.323, 10.288, 12.622], [-0.001, 6.74, 12.65], [4.144, 6.741, 12.65], [6.226, 4.89, 12.882], [2.072, 12.022, 12.978], [6.226, 12.012, 13.075], [6.226, 8.525, 12.971], [2.073, 4.97, 13.156], [2.071, 8.557, 13.161], [2.072, 2.238, 13.72], [6.227, 2.248, 13.881], [0.105, 0.757, 15.39], [4.26, 3.833, 15.41], [4.038, 0.755, 15.39], [8.189, 3.837, 15.41], [4.255, 10.113, 15.316], [8.195, 10.112, 15.314], [8.342, 6.939, 15.35], [4.108, 6.94, 15.35], [2.072, 8.573, 15.852], [2.07, 11.555, 15.911], [6.224, 8.437, 15.912], [6.227, 11.805, 15.964], [6.224, 5.459, 15.963], [2.072, 5.277, 15.999], [2.072, 2.488, 16.143], [6.224, 2.175, 16.238], [4.141, 8.523, 17.542], [8.308, 8.515, 17.536], [4.138, 11.638, 17.554], [8.312, 11.627, 17.563], [4.135, 2.29, 17.679], [8.314, 2.311, 17.671], [4.158, 5.417, 17.612], [8.291, 5.422, 17.616], [6.228, 10.072, 18.085], [2.067, 10.074, 18.084], [6.24, 0.693, 18.262], [2.056, 0.733, 18.17], [6.223, 3.862, 18.242], [2.073, 3.89, 18.268], [6.219, 6.968, 18.129], [2.074, 6.976, 18.115], [4.15, 8.494, 20.336], [8.299, 8.479, 20.313], [4.128, 11.673, 20.343], [8.319, 11.658, 20.403], [4.137, 2.294, 20.509], [8.312, 2.297, 20.519], [4.153, 5.386, 20.478], [8.299, 5.383, 20.488], [6.231, 10.1, 20.89], [2.063, 10.076, 20.909], [6.223, 0.736, 21.041], [2.069, 0.738, 21.024], [6.228, 3.827, 21.062], [2.067, 3.859, 21.078], [6.219, 6.929, 20.973], [2.076, 6.922, 20.986]]}}, {"contact_face": "(010)", "contact_strains_percent": [3.4, -5.2], "area_angstrom2": 103.5, "formula": "As57Ga24In24Ni32Zr48", "electron_barrier_eV": -0.05, "hole_barrier_eV": 0.57, "interface_energy_J_per_m2": -0.46, "rough_electron_barriers_at_the_semiconductors_upper_and_lower_faces_from_the_field_in_its_middle_eV": [-0.21, 0.12], "k_mesh": [4, 2, 1], "largest_force_eV_per_angstrom": 0.043, "relaxation_settled": true, "thickest_mixed_layer_angstrom": 2.8, "contact_atoms": 80, "contact_atoms_over_3.6_angstrom_from_the_semiconductors": 42, "structure_from_the_learned_potential": {"lattice_angstrom": [[-8.308, 0.0, 0.0], [-4.154, -12.462, 0.0], [-0.883, 0.785, 38.596]], "species": ["Ni", "Ni", "Ni", "Ni", "Ni", "Ni", "Ni", "Ni", "Zr", "Zr", "Zr", "Zr", "Zr", "Zr", "Zr", "Zr", "As", "As", "As", "Zr", "Zr", "Zr", "Zr", "Zr", "As", "As", "As", "Zr", "As", "Zr", "In", "Zr", "In", "In", "In", "In", "In", "As", "As", "As", "As", "As", "As", "Ga", "Ga", "Ga", "Ga", "Ga", "Ga", "As", "As", "As", "As", "As", "As", "In", "In", "In", "In", "In", "In", "As", "As", "As", "As", "As", "As", "Ga", "Ga", "Ga", "Ga", "Ga", "Ga", "As", "As", "As", "As", "As", "As", "In", "In", "In", "In", "In", "In", "As", "As", "As", "As", "As", "As", "Ga", "Ga", "Ga", "Ga", "Ga", "Ga", "As", "As", "As", "As", "As", "As", "In", "In", "In", "In", "In", "In", "As", "As", "As", "As", "As", "As", "Ga", "Ga", "Ga", "Ga", "Ga", "Ga", "Zr", "As", "As", "As", "As", "As", "As", "As", "Zr", "Zr", "Zr", "Zr", "Zr", "Zr", "Zr", "As", "Zr", "Zr", "Zr", "Zr", "Zr", "Zr", "Zr", "Zr", "Ni", "Ni", "Ni", "Ni", "Ni", "Ni", "Ni", "Ni", "Ni", "Ni", "Ni", "Ni", "Ni", "Ni", "Ni", "Ni", "Zr", "Zr", "Zr", "Zr", "Zr", "Zr", "Zr", "Zr", "Zr", "Zr", "Zr", "Zr", "Zr", "Zr", "Zr", "Zr", "Ni", "Ni", "Ni", "Ni", "Ni", "Ni", "Ni", "Ni"], "cartesian_positions_angstrom": [[-4.824, -5.898, -15.959], [-8.311, -7.379, -15.945], [-9.325, -4.541, -15.94], [-3.695, -9.122, -15.806], [-7.381, -10.646, -15.792], [-2.181, -1.34, -15.759], [-11.039, -12.144, -15.683], [-5.85, -2.951, -15.671], [-9.654, -9.774, -15.256], [-3.518, -3.683, -15.256], [-2.334, -6.705, -15.233], [-4.486, -0.435, -15.163], [-8.17, -2.143, -15.158], [-5.132, -11.484, -15.134], [-6.075, -8.418, -15.081], [-7.08, -5.257, -14.602], [-4.598, -6.573, -13.734], [-9.653, -4.362, -13.573], [-8.51, -7.746, -13.545], [-2.341, -1.789, -13.038], [-5.636, -2.505, -13.011], [-10.954, -11.725, -12.869], [-7.803, -10.299, -12.824], [-2.938, -8.492, -12.66], [-5.127, -10.052, -12.73], [-8.088, -1.58, -12.396], [-4.371, -0.284, -12.318], [-3.488, -4.927, -11.952], [-6.227, -4.685, -11.729], [-6.366, -7.356, -11.8], [-9.591, -6.974, -10.722], [-8.635, -3.903, -10.917], [-10.495, -10.135, -10.229], [-2.753, -2.174, -10.159], [-6.666, -0.779, -10.055], [-6.289, -9.811, -10.033], [-4.219, -7.325, -9.705], [-2.918, -4.902, -9.385], [-7.62, -6.395, -9.013], [-8.614, -2.174, -8.734], [-4.232, -10.51, -8.552], [-8.428, -10.346, -8.607], [-4.652, -1.797, -8.522], [-8.275, -8.229, -7.349], [-8.155, -4.275, -7.446], [-4.131, -8.383, -7.263], [-4.009, -3.905, -7.319], [-4.301, 0.148, -7.172], [-0.191, -0.08, -7.241], [-10.347, -8.277, -5.952], [-1.932, -4.151, -5.959], [-6.216, -8.298, -5.928], [-6.123, -4.204, -6.003], [-6.398, -0.0, -5.882], [-2.213, -0.007, -5.877], [-10.385, -10.385, -4.323], [-2.077, -6.231, -4.323], [-6.231, -10.385, -4.323], [-6.231, -6.231, -4.323], [-6.231, -2.077, -4.323], [-2.077, -2.077, -4.323], [-8.308, -10.385, -2.726], [-8.308, -6.231, -2.726], [-4.154, -10.385, -2.726], [-4.154, -6.231, -2.726], [-4.154, -2.077, -2.726], [-8.308, -2.077, -2.726], [-8.308, -8.308, -1.363], [-8.308, -4.154, -1.363], [-4.154, -8.308, -1.363], [-4.154, -4.154, -1.363], [-4.154, 0.0, -1.363], [0.0, 0.0, -1.363], [-10.385, -8.308, 0.0], [-2.077, -4.154, 0.0], [-6.231, -8.308, 0.0], [-6.231, -4.154, 0.0], [-6.231, 0.0, 0.0], [-2.077, 0.0, 0.0], [-10.385, -10.385, 1.597], [-2.077, -6.231, 1.597], [-6.231, -10.385, 1.597], [-6.231, -6.231, 1.597], [-6.231, -2.077, 1.597], [-2.077, -2.077, 1.597], [-8.308, -10.385, 3.195], [-8.308, -6.231, 3.195], [-4.154, -10.385, 3.195], [-4.154, -6.231, 3.195], [-4.154, -2.077, 3.195], [-8.308, -2.077, 3.195], [-8.308, -8.308, 4.557], [-8.308, -4.154, 4.557], [-4.154, -8.308, 4.557], [-4.154, -4.154, 4.557], [-4.154, 0.0, 4.557], [0.0, 0.0, 4.557], [-10.377, -8.281, 5.904], [-2.087, -4.11, 5.918], [-6.212, -8.322, 5.953], [-6.239, -4.218, 5.97], [-6.238, -0.035, 5.919], [-2.074, 0.005, 5.954], [-10.284, -10.386, 7.431], [-10.31, -6.178, 7.474], [-6.288, -2.118, 7.516], [-2.158, -2.064, 7.559], [-6.181, -10.389, 7.561], [-6.177, -6.296, 7.612], [-4.017, -10.233, 9.071], [-8.383, -2.162, 9.157], [-8.276, -10.45, 9.122], [-8.314, -6.435, 9.172], [-4.276, -2.003, 9.209], [-4.015, -6.139, 9.202], [-3.32, -8.253, 10.319], [-9.092, -12.37, 10.458], [-9.002, -8.501, 10.453], [-8.24, -4.337, 10.472], [-4.249, -4.098, 10.56], [-11.762, -11.47, 11.108], [-1.05, -1.546, 11.616], [-6.848, -2.086, 12.434], [-2.256, -3.82, 12.326], [-3.334, -0.491, 12.547], [-4.59, -8.482, 12.525], [-5.764, -5.263, 12.55], [-8.023, -10.049, 12.7], [-9.225, -6.676, 12.742], [-10.398, -9.03, 13.079], [-5.536, -10.923, 13.154], [-10.004, -12.149, 13.161], [-4.55, -2.871, 13.271], [-8.069, -4.34, 13.28], [-6.906, -7.62, 13.328], [-3.379, -6.058, 13.368], [-0.392, -0.75, 14.122], [-3.062, -0.5, 15.406], [-4.57, -8.344, 15.454], [-2.078, -3.615, 15.485], [-6.684, -2.038, 15.532], [-8.263, -9.913, 15.521], [-5.706, -5.214, 15.503], [-9.223, -6.703, 15.551], [-11.771, -11.304, 15.714], [-5.888, -10.63, 16.098], [-8.03, -4.292, 16.073], [-10.536, -8.977, 16.114], [-3.316, -5.966, 16.067], [-4.362, -2.835, 16.061], [-6.925, -7.626, 16.07], [-9.508, -12.252, 16.133], [-0.74, -1.325, 16.338], [-7.705, -11.465, 17.73], [-4.072, -9.763, 17.783], [-8.734, -8.28, 17.771], [-6.175, -3.599, 17.723], [-2.562, -2.093, 17.754], [-7.182, -0.532, 17.831], [-5.126, -6.818, 17.716], [-9.81, -5.14, 17.71], [-4.854, -1.296, 18.342], [-5.373, -12.174, 18.373], [-10.025, -10.62, 18.38], [-7.428, -5.953, 18.306], [-3.864, -4.428, 18.299], [-8.504, -2.858, 18.372], [-6.438, -9.117, 18.323], [-2.768, -7.493, 18.331], [-7.718, -11.433, 20.6], [-4.08, -9.867, 20.638], [-8.71, -8.286, 20.577], [-6.164, -3.614, 20.562], [-2.531, -2.084, 20.587], [-7.219, -0.525, 20.666], [-5.15, -6.796, 20.599], [-9.76, -5.168, 20.518], [-4.888, -1.294, 21.202], [-5.392, -12.194, 21.23], [-10.062, -10.658, 21.174], [-7.438, -5.918, 21.146], [-3.818, -4.459, 21.124], [-8.467, -2.882, 21.214], [-6.418, -9.137, 21.232], [-2.759, -7.469, 21.144]]}, "structure_relaxed_in_r2scan": {"lattice_angstrom": [[-8.308, 0.0, 0.0], [-4.154, -12.462, 0.0], [-0.866, 0.72, 38.643]], "species": ["Ni", "Ni", "Ni", "Ni", "Ni", "Ni", "Ni", "Ni", "Zr", "Zr", "Zr", "Zr", "Zr", "Zr", "Zr", "Zr", "As", "As", "As", "Zr", "Zr", "Zr", "Zr", "Zr", "As", "As", "As", "Zr", "As", "Zr", "In", "Zr", "In", "In", "In", "In", "In", "As", "As", "As", "As", "As", "As", "Ga", "Ga", "Ga", "Ga", "Ga", "Ga", "As", "As", "As", "As", "As", "As", "In", "In", "In", "In", "In", "In", "As", "As", "As", "As", "As", "As", "Ga", "Ga", "Ga", "Ga", "Ga", "Ga", "As", "As", "As", "As", "As", "As", "In", "In", "In", "In", "In", "In", "As", "As", "As", "As", "As", "As", "Ga", "Ga", "Ga", "Ga", "Ga", "Ga", "As", "As", "As", "As", "As", "As", "In", "In", "In", "In", "In", "In", "As", "As", "As", "As", "As", "As", "Ga", "Ga", "Ga", "Ga", "Ga", "Ga", "Zr", "As", "As", "As", "As", "As", "As", "As", "Zr", "Zr", "Zr", "Zr", "Zr", "Zr", "Zr", "As", "Zr", "Zr", "Zr", "Zr", "Zr", "Zr", "Zr", "Zr", "Ni", "Ni", "Ni", "Ni", "Ni", "Ni", "Ni", "Ni", "Ni", "Ni", "Ni", "Ni", "Ni", "Ni", "Ni", "Ni", "Zr", "Zr", "Zr", "Zr", "Zr", "Zr", "Zr", "Zr", "Zr", "Zr", "Zr", "Zr", "Zr", "Zr", "Zr", "Zr", "Ni", "Ni", "Ni", "Ni", "Ni", "Ni", "Ni", "Ni"], "cartesian_positions_angstrom": [[-4.847, -5.813, -15.964], [-8.306, -7.288, -15.959], [-9.296, -4.408, -15.937], [-3.711, -9.117, -15.832], [-7.377, -10.666, -15.833], [-2.171, -1.266, -15.813], [-11.029, -12.07, -15.762], [-5.853, -2.978, -15.705], [-9.642, -9.758, -15.275], [-3.496, -3.598, -15.264], [-2.345, -6.646, -15.239], [-4.532, -0.454, -15.192], [-8.1, -2.001, -15.188], [-5.114, -11.442, -15.21], [-6.106, -8.389, -15.191], [-7.096, -5.198, -14.586], [-4.612, -6.625, -13.79], [-9.686, -4.364, -13.565], [-8.526, -7.773, -13.576], [-2.317, -1.721, -13.072], [-5.603, -2.553, -12.993], [-10.981, -11.709, -12.901], [-7.723, -10.336, -12.966], [-2.894, -8.483, -12.659], [-5.092, -10.029, -12.795], [-8.053, -1.579, -12.418], [-4.401, -0.266, -12.368], [-3.486, -5.051, -11.971], [-6.252, -4.746, -11.742], [-6.331, -7.438, -11.898], [-9.606, -6.938, -10.634], [-8.629, -3.86, -11.009], [-10.445, -10.119, -10.254], [-2.804, -2.253, -10.24], [-6.638, -0.712, -10.036], [-6.339, -9.752, -10.025], [-4.318, -7.285, -9.692], [-2.913, -4.911, -9.381], [-7.626, -6.376, -8.903], [-8.572, -2.18, -8.765], [-4.248, -10.53, -8.596], [-8.431, -10.351, -8.554], [-4.635, -1.828, -8.529], [-8.265, -8.242, -7.302], [-8.179, -4.289, -7.469], [-4.126, -8.398, -7.296], [-4.034, -3.92, -7.303], [-4.298, 0.121, -7.165], [-0.202, -0.097, -7.269], [-10.358, -8.287, -5.936], [-1.947, -4.151, -5.958], [-6.2, -8.306, -5.903], [-6.152, -4.192, -5.985], [-6.408, -0.003, -5.884], [-2.21, -0.008, -5.871], [-10.385, -10.385, -4.323], [-2.077, -6.231, -4.323], [-6.231, -10.385, -4.323], [-6.231, -6.231, -4.323], [-6.231, -2.077, -4.323], [-2.077, -2.077, -4.323], [-8.308, -10.385, -2.726], [-8.308, -6.231, -2.726], [-4.154, -10.385, -2.726], [-4.154, -6.231, -2.726], [-4.154, -2.077, -2.726], [-8.308, -2.077, -2.726], [-8.308, -8.308, -1.363], [-8.308, -4.154, -1.363], [-4.154, -8.308, -1.363], [-4.154, -4.154, -1.363], [-4.154, 0.0, -1.363], [0.0, 0.0, -1.363], [-10.385, -8.308, 0.0], [-2.077, -4.154, 0.0], [-6.231, -8.308, 0.0], [-6.231, -4.154, 0.0], [-6.231, 0.0, 0.0], [-2.077, 0.0, 0.0], [-10.385, -10.385, 1.597], [-2.077, -6.231, 1.597], [-6.231, -10.385, 1.597], [-6.231, -6.231, 1.597], [-6.231, -2.077, 1.597], [-2.077, -2.077, 1.597], [-8.308, -10.385, 3.195], [-8.308, -6.231, 3.195], [-4.154, -10.385, 3.195], [-4.154, -6.231, 3.195], [-4.154, -2.077, 3.195], [-8.308, -2.077, 3.195], [-8.308, -8.308, 4.557], [-8.308, -4.154, 4.557], [-4.154, -8.308, 4.557], [-4.154, -4.154, 4.557], [-4.154, 0.0, 4.557], [0.0, 0.0, 4.557], [-10.382, -8.292, 5.898], [-2.085, -4.102, 5.915], [-6.212, -8.334, 5.935], [-6.244, -4.212, 5.961], [-6.242, -0.047, 5.917], [-2.079, -0.014, 5.938], [-10.289, -10.397, 7.44], [-10.338, -6.183, 7.461], [-6.337, -2.124, 7.539], [-2.173, -2.064, 7.586], [-6.186, -10.408, 7.544], [-6.183, -6.307, 7.589], [-4.036, -10.264, 9.068], [-8.415, -2.126, 9.192], [-8.269, -10.462, 9.119], [-8.322, -6.427, 9.122], [-4.309, -2.032, 9.199], [-4.038, -6.16, 9.185], [-3.351, -8.266, 10.3], [-9.088, -12.387, 10.452], [-9.025, -8.488, 10.418], [-8.229, -4.353, 10.472], [-4.266, -4.124, 10.581], [-11.731, -11.53, 11.08], [-1.028, -1.522, 11.691], [-6.853, -2.1, 12.46], [-2.268, -3.775, 12.332], [-3.319, -0.422, 12.54], [-4.541, -8.433, 12.56], [-5.754, -5.249, 12.528], [-7.984, -10.079, 12.766], [-9.24, -6.671, 12.707], [-10.354, -9.031, 13.004], [-5.468, -10.855, 13.145], [-10.054, -12.157, 13.183], [-4.549, -2.815, 13.29], [-8.094, -4.369, 13.252], [-6.901, -7.599, 13.31], [-3.377, -6.028, 13.381], [-0.362, -0.641, 14.138], [-3.016, -0.449, 15.401], [-4.562, -8.295, 15.434], [-2.117, -3.648, 15.457], [-6.714, -2.03, 15.513], [-8.256, -9.883, 15.516], [-5.718, -5.215, 15.464], [-9.198, -6.689, 15.513], [-11.748, -11.237, 15.722], [-5.882, -10.566, 16.158], [-8.032, -4.264, 16.072], [-10.531, -8.919, 16.139], [-3.305, -5.96, 16.088], [-4.376, -2.772, 16.033], [-6.913, -7.604, 16.109], [-9.493, -12.256, 16.101], [-0.757, -1.34, 16.329], [-7.709, -11.442, 17.74], [-4.059, -9.726, 17.819], [-8.736, -8.246, 17.801], [-6.168, -3.587, 17.719], [-2.566, -2.091, 17.762], [-7.179, -0.509, 17.828], [-5.12, -6.778, 17.749], [-9.802, -5.13, 17.72], [-4.852, -1.279, 18.324], [-5.366, -12.147, 18.364], [-10.018, -10.593, 18.374], [-7.425, -5.927, 18.318], [-3.864, -4.404, 18.303], [-8.51, -2.843, 18.357], [-6.434, -9.079, 18.346], [-2.767, -7.457, 18.337], [-7.723, -11.464, 20.606], [-4.05, -9.849, 20.649], [-8.724, -8.3, 20.605], [-6.17, -3.621, 20.589], [-2.518, -2.076, 20.603], [-7.193, -0.52, 20.648], [-5.13, -6.788, 20.628], [-9.746, -5.156, 20.57], [-4.88, -1.323, 21.203], [-5.37, -12.186, 21.194], [-10.044, -10.676, 21.159], [-7.424, -5.953, 21.122], [-3.807, -4.416, 21.158], [-8.47, -2.828, 21.178], [-6.413, -9.174, 21.203], [-2.751, -7.481, 21.191]]}}], "notes_on_the_results": {"notes": ["in cells 1 and 2 the two interfaces together are rich in the semiconductor's anions, as the search could choose among a face's endings and add atoms; a real contact with fewer to draw on could have another barrier", "at electron barriers under 0.17 eV the Fermi level is inside r²SCAN's own conduction band, whose electrons may hold the barrier up", "in all of its cells the two crystals have mixed, so the interface isn't abrupt: the barrier there is that of the mixed layer found, and not of the contact's own crystal and face, and the interface energy includes the heat of that reaction, as far as this thin cell and short search let it go", "the search could add or remove atoms at the chemical potentials given, as if from a reservoir, and the interface energy includes what that gained; had the two crystals been their only source, with pure elements left over or the alloy's proportions shifted, the same cells would give 0.24 J/m², or less if those elements reacted in turn", "along (001) this ordered alloy is a stack of pure planes, and the search tried only three of each face's four endings, so which parent compound's layer meets the contact, and a surplus of up to a plane, may come from that limit or from only a slight preference", "the calculated gap is 0.2 to 0.4 eV narrower than the measured one"]}, "run_times": ["structure search with the learned potential PET-MAD, 4 runs (176 to 193 atoms): 918 to 1,159 s each on 16 vCPUs (AMD EPYC).", "r²SCAN relaxation in our DFT code, 2 runs (185 atoms): 428 to 575 s each on 60 vCPUs (AMD EPYC, Intel Xeon).", "r²SCAN single point in our DFT code (185 atoms): 944 s on 60 vCPUs (Intel Xeon).", "r²SCAN single point in our DFT code (185 atoms): 181 s on 60 vCPUs (AMD EPYC)."]}